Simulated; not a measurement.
{"formula": "ZrTe", "space_group": "P-6m2", "property": "vacancy", "of": {"defect": "Te vacancy", "charge": 0}, "method": {"name": "r²SCAN supercell, relaxed in a fixed cell", "program": "dft", "known_error": "In 25 pure metals the vacancy's energy was 0.3 eV from the measured one on average and up to 1.1 eV off; no alloy or metallic compound was checked, and of magnetic compounds only two oxides, whose O vacancies were 0.3 and 0.9 eV too high."}, "notes": ["It is in a supercell of 54 atoms that repeats every 11.4 Å.", "In the compound the chemical potential of Te is at most its element's, and wherever it is lower, the vacancy costs less by as much.", "The values leave out spin–orbit coupling."], "caution": "The crystal's structure or ground state is in some doubt; see the notes after the results.", "values": {"formation_energy_with_its_atom_put_in_its_element_eV": 4.46, "the_same_with_no_atom_moved_eV": 4.59, "element_as": "trigonal Te (space group P3_121)", "change_of_net_moment_muB": 0.0}, "structure": {"cell": {"a": 3.806, "c": 3.869}, "sites": [["Zr", "1a", 0, 0, 0], ["Te", "1d", "1/3", "2/3", 0.5]], "relaxed_in": "r²SCAN", "starting_structure": "a measured one from the Crystallography Open Database"}, "ground_state": {"method": "r²SCAN", "program": "dft", "energy_above_hull_meV_per_atom": 0, "magnetic_order": "none"}, "notes_on_the_results": {"notes": ["Relaxing moves the nearest atoms: 6 Zr by 0.05 Å inwards on average.", "A learned potential (PET-OMat) gave DFT its first guess, and found no other low minimum by pushing the atoms around this vacancy.", "The remaining notes are on the crystal's structure and ground state.", "The ground state's bands, in r²SCAN, touch or overlap only slightly, and that functional can close a real gap."]}, "run_times": {"this_property": ["The learned potential PET-OMat, relaxations of a supercell with a vacancy (53 atoms, 1 defect position): 25 s on 16 vCPUs (AMD EPYC).", "r²SCAN relaxation in a fixed cell, 2 runs (3×3×3 k-mesh, 3 steps): 4.3 min (53 atoms) and 7.0 min (54 atoms) on 16 vCPUs.", "r²SCAN single point, 4 runs (53 atoms): from 56 s (3×3×3 k-mesh) to 8.4 min (3×3×3 k-mesh, spin-polarised) on 16 vCPUs, summing to 20 min.", "r²SCAN single point, 2 runs (2 atoms): 2 s (9×9×9 k-mesh) and 4 s (15×15×15 k-mesh) on 4 vCPUs (AMD EPYC).", "Together these used 8.3 vCPU-hours.", "Its runs, timed or not, include those on the perfect crystal, but not any shared ones behind its element's energy."]}}